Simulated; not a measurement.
{"formula": "SnP4O12", "space_group": "C2/c", "property": "relaxed structure and formation energy", "method": {"name": "r²SCAN", "program": "dft", "known_error": "On oxides and halides in our tests, it missed measured formation enthalpies by 0.07 eV per atom and volumes by 1% on average. Its competing phases and elements may have used any of our builds. Put on one zero, their energies agreed within 0.13 meV per atom in nine of ten, but about one magnetic run in fifty ended in another state."}, "notes": ["A learned potential took the relaxation's first steps, and DFT finished it. No distortion of lower symmetry was looked for, except any that an order of spins or orbitals brings, so the crystal may be unstable against one.", "The values with spin–orbit coupling rest on a further run, with no atom moved. All the others leave it out.", "The hull is built from a list of measured and predicted phases of these elements, in the same method. Most of those were relaxed by a learned potential and then loosely by DFT, which in a few left the potential's cell as it was.", "A label such as P1 counts that element's sites, in the structure's order.", "The formation energy is relative to grey Sn, black P (measured enthalpies usually start from red P or else from white P, which lies higher) and O₂ molecules.", "The relaxed crystal is itself among the listed phases, one from the Materials Project.", "The gap in r²SCAN is typically 20 to 30% too narrow, by our tests."], "values": {"formation_energy_eV_per_atom": -2.156, "energy_above_hull_meV_per_atom": 32, "cohesive_energy_eV_per_atom": 5.15, "band_gap_eV": 4.08, "gap_is_direct": true, "least_direct_gap_eV": 4.08, "density_g_per_cm3": 3.57, "volume_Å3_per_atom": 11.87, "magnetic_order": "none", "formation_energy_with_spin_orbit_eV_per_atom": -2.155, "band_gap_with_spin_orbit_eV": 4.09, "least_direct_gap_with_spin_orbit_eV": 4.09, "dimensions_of_bonding": 3, "is_polar": false, "nearest_neighbours_Å": {"P–O": 1.47, "Sn–O": 2.1}, "neighbours": {"Sn": "8 O at 2.10 to 2.29 Å", "P1 and P2": "4 O at 1.47 to 1.60 Å", "O1, O2, O3 and O4": "1 P at 1.47 to 1.51 Å and 1 Sn at 2.10 to 2.29 Å (P–O–Sn 128 to 149°)", "O5 and O6": "2 P at 1.58 to 1.60 Å (125 to 139° apart)"}, "lowest_mixture_of_other_formulas": [{"formula": "SnP2O7", "space_group": "P-1", "share_of_atoms": 0.588, "formation_energy_eV_per_atom": -2.238, "structure_is_from": "the Materials Project"}, {"formula": "P2O5", "space_group": "Pnma", "share_of_atoms": 0.412, "formation_energy_eV_per_atom": -2.118, "structure_is_from": "the Materials Project"}], "energy_above_that_mixture_meV_per_atom": 32}, "structure": {"cell": {"a": 15.477, "b": 7.08, "c": 8.926, "beta": 124.36}, "sites": [["Sn", "4e", 0, 0.2187, 0.25], ["P", "8f", 0.1357, 0.4769, 0.127], ["P", "8f", 0.14, 0.1284, 0.6834], ["O", "8f", 0.0584, 0.0368, 0.6942], ["O", "8f", 0.0632, 0.4821, 0.4298], ["O", "8f", 0.116, 0.3082, 0.2058], ["O", "8f", 0.1284, 0.1289, 0.5038], ["O", "8f", 0.1507, 0.3434, 0.7469], ["O", "8f", 0.2489, 0.4528, 0.165]], "relaxed_in": "r²SCAN", "before_relaxation": {"source": "a calculated one from the Alexandria database", "space_group": "C2/c", "cell": {"a": 15.701, "b": 7.181, "c": 9.08, "beta": 124.44}, "sites": [["Sn", "4e", 0, 0.2209, 0.25], ["P", "8f", 0.1357, 0.4774, 0.1284], ["P", "8f", 0.1397, 0.1286, 0.6824], ["O", "8f", 0.0602, 0.0368, 0.697], ["O", "8f", 0.0645, 0.4847, 0.4322], ["O", "8f", 0.1161, 0.3109, 0.2082], ["O", "8f", 0.1267, 0.1283, 0.5029], ["O", "8f", 0.1504, 0.3423, 0.7459], ["O", "8f", 0.249, 0.4512, 0.1694]]}}, "notes_on_the_results": {"notes": ["Through its 8 O, Sn shares corners with 8 P. Through its 4 O, each P shares corners with 2 Sn and 2 P (P–O–P 125 to 139°).", "Another structure of this formula, one from the Materials Project in space group Pbcn, lies 13 meV per atom below the crystal. That structure has a formation energy of −2.169 eV per atom and 14.1 Å³ per atom, and is listed with 68 atoms in its primitive cell. On its own mesh of k-points, that structure's gap is 4.5 eV in r²SCAN.", "No moments survive from a start with parallel spins.", "The band gap is direct, at Γ."]}, "run_times": {"relaxation_and_ground_state": ["The learned potential PET-MAD, first guess at the structure, which DFT may not use (34 atoms): 12 s on 4 vCPUs (AMD EPYC).", "r²SCAN single point, 2 runs (34 atoms): 13 s (30 k-points, spin-polarised) and 16 s (120 k-points) on 16 vCPUs (Intel Xeon).", "r²SCAN single point (34 atoms, 16 k-points): 19 s on 4 vCPUs (Intel Xeon).", "r²SCAN relaxation (34 atoms, 30 k-points, 6 steps): 14 s on 16 vCPUs (Intel Xeon).", "r²SCAN single point with band energies, 2 runs (34 atoms, 30 k-points): 10 s (bands at 6 k-points) and 26 s (bands at 73 k-points) on 16 vCPUs (Intel Xeon).", "r²SCAN+SOC single point with band energies (34 atoms, 16 k-points, bands at 13 k-points): 62 s on 16 vCPUs (Intel Xeon).", "Together these used 40 vCPU-minutes."]}}